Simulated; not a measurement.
{"formula": "Li6CdPb", "space_group": "R-3m", "property": "orbital make-up of the electronic states", "method": {"name": "r²SCAN, with Löwdin's projections of the states", "program": "our DFT code", "known_error": "In our tests on 61 crystals, our DFT code and VASP agreed within 0.05 eV on a centre and 1 point on a share nine times in ten, but another choice of orbitals often changes a share by 10 to 60% of itself, and typically moves a centre by 0.1 eV, or by 0.3 for an early metal's d and 0.7 for a metal's p."}, "notes": ["Our DFT code projects the states on free atoms' orbitals, made orthogonal by Löwdin's method, and our own script averages over energy, so counts and shares are approximate.", "A shell's centre is the mean energy of the middle 80% of its filled states, over all its element's atoms, and its marks are the means around their 10% and 90% points. Its count includes its share of the bonds, so a formally empty shell has one too.", "In our tests against measurement (in arXiv:1505.05245 and arXiv:2007.11150), r²SCAN put the d states of Zn and Cd 1.6 to 3.2 eV too high.", "Energies are from the Fermi level, and states are counted down to −17 eV. A shell may have gaps between its marks, so its centre is a mean and needn't be a level. Weight in a distant band can pull a mark far out, and the centre too.", "Densities of states are of both spins, and are converged to about 5%, except beside narrow peaks and in dips. Those at the Fermi level are averaged over about 0.1 eV, so beside a steep edge they take in its tail.", "These states are calculated without spin–orbit coupling, which would split Pb 6p."], "caution": "Some of these results are doubtful; see the notes after them.", "values": {"filled_shells": {"Cd 4d": {"electrons_per_atom": 10.0, "centre_eV": -9.04, "lower_mark_eV": -9.1, "upper_mark_eV": -9.0}, "Pb 6s": {"electrons_per_atom": 1.7, "centre_eV": -8.54, "lower_mark_eV": -8.9, "upper_mark_eV": -5.5}, "Pb 6p": {"electrons_per_atom": 4.0, "centre_eV": -1.62, "lower_mark_eV": -2.8, "upper_mark_eV": -0.5}}, "states_at_the_fermi_level_per_eV_per_atom": 0.33, "mean_states_per_eV_per_atom_in_ranges_from_the_fermi_level": {"−1.5 to 0 eV": 0.35, "−0.3 to 0 eV": 0.32, "0 to 0.3 eV": 0.34, "0 to 1.5 eV": 0.26}, "shares_at_the_fermi_level_percent": {"Pb 6p": 27, "Pb 6s": 2, "the rest": 70}, "states_at_the_fermi_level_per_eV_per_atom_of_its_element": {"Cd 4d": 0.003, "Pb 6s": 0.059, "Pb 6p": 0.73}}, "structure": {"cell": {"a": 4.716, "c": 22.98}, "sites": [["Li", "6c", 0, 0, 0.1261], ["Li", "6c", 0, 0, 0.2452], ["Li", "6c", 0, 0, 0.375], ["Cd", "3a", 0, 0, 0], ["Pb", "3b", 0, 0, 0.5]], "relaxed_in": "r²SCAN", "starting_structure": "a calculated one from the Alexandria database"}, "ground_state": {"method": "r²SCAN", "program": "our DFT code", "energy_above_hull_meV_per_atom": 19, "magnetic_order": "none"}, "notes_on_the_results": {"notes": ["Within 1.5 eV of the Fermi level the density of states, per eV and atom and averaged over about 0.1 eV, is highest (0.43) at −1.20 eV. It stays above half of that from −2.88 to +1.08 eV, which reaches beyond those 1.5 eV. Within 1.5 eV of the Fermi level it is lowest (0.16) at the upper end of that range.", "The rest of the states lies in shells that aren't named, such as most elements' outer s, or in no orbital, as between the atoms. At the Fermi level it is so large that the named shells are a poor description. Most metals' empty p shells aren't projected on, so their neighbours' counts and shares take in part of that weight."]}, "run_times": {"this_property": ["Our DFT code, r²SCAN single point with density of states (8 atoms, 9×9×9 k-mesh, 16×16×16 k-mesh for the density of states): 7 s on 16 vCPUs (AMD EPYC)."]}}